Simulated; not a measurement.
{"formula": "La2Mg2Co", "space_group": "P4/mmm", "property": "a calculation that gave no result", "of": {"calculation": "magnetocrystalline anisotropy", "settings": {"functional": "r2SCAN", "self-consistent": false}}, "method": {"name": "magnetocrystalline anisotropy, for the crystal as relaxed in r²SCAN", "program": "dft"}, "notes": ["The remaining notes are on the crystal's structure and ground state.", "r²SCAN puts the magnetic metals Cr, Fe and Co too low in energy beside many of their compounds, so one that has been made can seem unstable, most of all where that element is among its competing phases."], "caution": "The crystal's structure or ground state is in some doubt; see the notes after the results.", "structure": {"cell": {"a": 5.191, "c": 5.22}, "sites": [["La", "2e", 0, 0.5, 0.5], ["Mg", "1a", 0, 0, 0], ["Mg", "1c", 0.5, 0.5, 0], ["Co", "1b", 0, 0, 0.5]], "relaxed_in": "r²SCAN", "starting_structure": "a calculated one from the Alexandria database"}, "ground_state": {"method": "r²SCAN", "program": "dft", "energy_above_hull_meV_per_atom": 89, "magnetic_order": "ferromagnetic", "kind_of_order_is_decided_in_this_method": false}, "notes_on_the_results": {"notes": ["The anisotropy is not settled, since the spins' response to spin–orbit coupling could not be solved.", "The remaining notes are on the crystal's structure and ground state.", "The magnetic order is undecided, since the lowest states are too close to rank with confidence. DFT often gives a metal weak moments that the real one lacks, so this one's may not be real."]}, "run_times": {"this_calculation": ["r²SCAN single point with force-theorem magnetic anisotropy, stopped by an error (5 atoms, 250 k-points, spin-polarised): 19 s on 16 vCPUs (AMD EPYC)."]}}